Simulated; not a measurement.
{"formula": "MgMnO2", "space_group": "R-3m", "property": "band gap", "method": {"name": "HSE06, without phonons or spin–orbit coupling", "program": "dft", "known_error": "In our tests on eight chalcogenides of divalent manganese, HSE06 missed the measured gap by 0.3 eV on average, and was about 1 eV too narrow in the one oxide."}, "notes": ["Whether the gap is direct is judged in the zone of the magnetic cell, which is 4 times as large as the crystal's primitive cell and folds its bands.", "Excitations within a partly filled d shell can absorb light far below this gap.", "The remaining notes are on the crystal's structure and ground state.", "r²SCAN+U can choose the wrong magnetic order, or give one to a crystal that really has none."], "caution": "The crystal's structure or ground state is in some doubt; see the notes after the results.", "structure": {"cell": {"a": 3.049, "c": 15.12}, "sites": [["Mg", "3a", 0, 0, 0], ["Mn", "3b", 0, 0, 0.5], ["O", "6c", 0, 0, 0.2553]], "relaxed_in": "r²SCAN+U (U = 1.7 eV on Mn)", "starting_structure": "a calculated one from the Alexandria database"}, "values": {"band_gap_eV": 3.6, "gap_type": "direct", "least_direct_gap_eV": 3.6, "sizes_of_the_largest_moments_within_atomic_spheres_μB": {"Mn": 4.25}}, "ground_state": {"method": "r²SCAN+U", "program": "dft", "energy_above_hull_meV_per_atom": 18, "band_gap_eV": 2.75, "magnetic_order": "antiferromagnetic"}, "notes_on_the_results": {"notes": ["The remaining notes are on the crystal's structure and ground state.", "A non-collinear magnetic order, of which none was calculated, is likely to be lower.", "In its magnetic order, a distortion shifts atoms by up to 0.03 Å, which is averaged out in the structure that is given."]}, "run_times": {"this_property": ["HSE06 single point with band energies (16 atoms, 40 k-points, bands at 6 k-points, spin-polarised): 28 s on 16 vCPUs (AMD EPYC)."]}}